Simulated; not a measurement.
{"formula": "La2AgAu", "space_group": "Pm", "property": "Bader charges", "method": {"name": "r²SCAN, with Bader's analysis of the density", "program": "our DFT code", "known_error": "In our tests on over 100 crystals, our DFT code's and VASP's mean charges of an element differed by 0.01 e in the median, and by about 0.3 e at most, in perchlorates, where our DFT code's match a calculation with all the electrons."}, "notes": ["A Bader charge is not an oxidation state: in a salt it's usually smaller, and in an alloy it also counts how the atoms share the space.", "Our own script averages the atoms' charges, and gives any maximum of the density on a bond between two like atoms of a non-metal or metalloid to those atoms.", "Electrons between the atoms, as in an electride, count as an atom's unless the density has a maximum there.", "The values leave out spin–orbit coupling.", "The remaining notes are on the crystal's structure and ground state.", "The crystal's structure is within 0.1 Å of space group Amm2."], "caution": "The crystal's structure or ground state is in some doubt; see the notes after the results.", "values": {"mean_charges_e": {"La": 1.4, "Ag": -1.21, "Au": -1.6}, "mean_basin_volumes_Å3": {"La": 25.1, "Ag": 29.7, "Au": 32.8}}, "structure": {"cell": {"a": 4.003, "b": 4.86, "c": 6.109, "beta": 108.49}, "sites": [["La", "1a", 0, 0, 0], ["La", "1b", 0.266, 0.5, 0.544], ["Ag", "1a", 0.7126, 0, 0.4343], ["Au", "1b", 0.5517, 0.5, 0.1073]], "relaxed_in": "r²SCAN", "starting_structure": "a calculated one from the Alexandria database"}, "ground_state": {"method": "r²SCAN", "program": "our DFT code", "energy_above_hull_meV_per_atom": 6, "magnetic_order": "none"}, "notes_on_the_results": {"notes": ["The remaining notes are on the crystal's structure and ground state.", "Another structure of this formula, one from OQMD in space group P2_1/m, lies 6 meV per atom below the crystal."]}, "run_times": {"this_property": ["Our DFT code, r²SCAN single point with Bader charges (4 atoms, 1,836 k-points): 40 s on 16 vCPUs (Intel Xeon)."]}}